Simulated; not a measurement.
{"formula": "Mg8IrGe2", "space_group": "C2/m", "property": "orbital make-up of the electronic states", "method": {"name": "r²SCAN, with Löwdin's projections of the states", "program": "our DFT code", "known_error": "In our tests on 61 crystals, our DFT code and VASP agreed within 0.05 eV on a centre and 1 point on a share nine times in ten, but another choice of orbitals often changes a share by 10 to 60% of itself, and typically moves a centre by 0.1 eV, or by 0.3 for an early metal's d and 0.7 for a metal's p."}, "notes": ["Our DFT code projects the states on free atoms' orbitals, made orthogonal by Löwdin's method, and our own script averages over energy, so counts and shares are approximate.", "A shell's centre is the mean energy of the middle 80% of its filled states, over all its element's atoms, and its marks are the means around their 10% and 90% points. Its count includes its share of the bonds, so a formally empty shell has one too.", "Energies are from the Fermi level, and states are counted down to −12 eV, or −17 for Ge 4s and Ge 4p. A shell may have gaps between its marks, so its centre is a mean and needn't be a level. Weight in a distant band can pull a mark far out, and the centre too.", "Densities of states are of both spins, and are converged to about 5%, except beside narrow peaks and in dips. Those at the Fermi level are averaged over about 0.1 eV, so beside a steep edge they take in its tail.", "These states are calculated without spin–orbit coupling, which would split Ir 5d."], "caution": "Some of these results are doubtful; see the notes after them.", "values": {"filled_shells": {"Ir 5d": {"electrons_per_atom": 8.8, "centre_eV": -2.39, "lower_mark_eV": -3.4, "upper_mark_eV": -1.5}, "Ge 4s": {"electrons_per_atom": 1.8, "centre_eV": -8.67, "lower_mark_eV": -9.8, "upper_mark_eV": -3.9}, "Ge 4p": {"electrons_per_atom": 4.5, "centre_eV": -2.77, "lower_mark_eV": -5.0, "upper_mark_eV": -0.8}}, "states_at_the_fermi_level_per_eV_per_atom": 0.21, "mean_states_per_eV_per_atom_in_ranges_from_the_fermi_level": {"−1.5 to 0 eV": 0.32, "−0.3 to 0 eV": 0.25, "0 to 0.3 eV": 0.19, "0 to 1.5 eV": 0.3}, "shares_at_the_fermi_level_percent": {"Ge 4p": 31, "Ir 5d": 9, "Ge 4s": 2, "the rest": 58}, "states_at_the_fermi_level_per_eV_per_atom_of_its_element": {"Ir 5d": 0.21, "Ge 4s": 0.017, "Ge 4p": 0.35}}, "structure": {"cell": {"a": 15.661, "b": 4.45, "c": 6.666, "beta": 113.76}, "sites": [["Mg", "4i", 0.0957, 0, 0.4333], ["Mg", "4i", 0.1603, 0, 0.9383], ["Mg", "4i", 0.3183, 0, 0.7314], ["Mg", "4i", 0.4751, 0, 0.1964], ["Ir", "2a", 0, 0, 0], ["Ge", "4i", 0.321, 0, 0.3173]], "relaxed_in": "r²SCAN", "starting_structure": "a calculated one from the Alexandria database"}, "ground_state": {"method": "r²SCAN", "program": "our DFT code", "energy_above_hull_meV_per_atom": 82, "magnetic_order": "none"}, "notes_on_the_results": {"notes": ["Within 1.5 eV of the Fermi level the density of states, per eV and atom and averaged over about 0.1 eV, is highest (0.50) at the lower end of that range. Within 1.5 eV of the Fermi level it is lowest (0.17) at +0.30 eV.", "The rest of the states lies in shells that aren't named, such as most elements' outer s, or in no orbital, as between the atoms. At the Fermi level it is so large that the named shells are a poor description. Most metals' empty p shells aren't projected on, so their neighbours' counts and shares take in part of that weight."]}, "run_times": {"this_property": ["Our DFT code, r²SCAN single point with density of states (11 atoms, 384 k-points, 2,816-point k-mesh for the density of states): 45 s on 16 vCPUs (AMD EPYC)."]}}